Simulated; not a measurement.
{"formula": "Zn3P2S8", "space_group": "P-4n2", "property": "point defect", "of": {"defect": "S vacancy", "site": ["S", "8i", 0.0312, 0.237, 0.3749]}, "method": {"name": "DD-RSH-CAM supercell at one k-point, with the atoms held where r²SCAN left them after a search in PBEsol, and corrected for its size", "program": "VASP 6.6.1, with our DFT code for the band gap and the permittivities, and pydefect 0.10.1 for the correction", "known_error": "Seven anion vacancies' levels were 0.2 eV from measured ones on average."}, "notes": ["The remaining notes are on the crystal's structure and ground state.", "The gap in r²SCAN is typically 20 to 30% too narrow, by our tests."], "caution": "Some of these results are doubtful; see the notes after them.", "structure": {"cell": {"a": 7.833, "c": 9.096}, "sites": [["Zn", "2a", 0, 0, 0], ["Zn", "4h", 0, 0.5, 0.0154], ["P", "4f", 0.2423, 0.2577, 0.25], ["S", "8i", 0.0235, 0.7485, 0.8622], ["S", "8i", 0.0312, 0.237, 0.3749]], "relaxed_in": "r²SCAN", "starting_structure": "a measured one from the Crystallography Open Database"}, "values": {"host_band_gap_eV": 4.06, "stable_charges": [2, 1, 0], "further_charges_may_be_stable": true, "transition_levels": [{"charges": "+2/+1", "above_valence_band_eV": 0.71, "below_conduction_band_eV": 3.35}, {"charges": "+1/0", "above_valence_band_eV": 1.03, "below_conduction_band_eV": 3.03}]}, "ground_state": {"method": "r²SCAN", "program": "our DFT code", "energy_above_hull_meV_per_atom": 0, "magnetic_order": "none"}, "notes_on_the_results": {"notes": ["Charges from +2 to 0 were calculated, in a supercell of 52 atoms whose images lie 11.1 Å apart. There, at one mean-value k-point, away from Γ, VASP relaxed eight defect structures with PBEsol, and then, with r²SCAN, the best at each charge that the defect held. A relaxation stops, often at its first step in the second functional, once it is predicted to gain under 4 meV more in the first or 8 meV in the second, and that gain is counted. One that runs out of steps may have up to 50 meV left. The size correction (after Kumagai and Oba) uses a static permittivity of 8.0 to 9.2 by axis. Of two sites it is on the one that is lowest at a charge of +2, by 0.14 eV in PBEsol. Its other charges were started only there, and on another site its levels may differ.", "VASP then ran DD-RSH-CAM on three of the defect's structures and on the perfect cell, with the atoms held. Those are the states that were stable in r²SCAN or might become so, and the hybrid hasn't tested any other charge. The valence-band top is the perfect cell's highest level, moved by r²SCAN's step from its k-point to the true top, and the gap of 4.1 eV is DD-RSH-CAM's by our DFT code. DD-RSH-CAM's share of exact exchange falls from 100% at short range to 19% at long range, which is the inverse of the crystal's electronic permittivity, and is half way between at 0.4 Å.", "As the Fermi level rises through the gap, the defect's charge seems to go from +2 to +1, then 0. (+2/+1) lies 0.71 eV above the valence-band top and 3.35 eV below the conduction-band bottom. (+1/0) lies 1.03 eV above the valence-band top and 3.03 eV below the conduction-band bottom. No negative state was found to be stable in the gap.", "Counting from the valence-band top, the study from r²SCAN's energies, in HSE06's gap of 3.5 eV, has (+2/+1) at 0.38 eV; (+1/0) at 0.69 eV. That puts (+2/+1) 3.08 eV and (+1/0) 2.76 eV below HSE06's conduction-band bottom.", "At a charge of +2, its nearest P (at first 2.01 Å away) moves about 0.55 Å outwards, and its nearest Zn (at first 2.30 Å away) moves about 0.75 Å outwards. At a charge of +1, with one unpaired electron and 80% of the atoms' spin on one P and two S, its nearest P (at first 2.01 Å away) moves about 0.15 Å outwards, and its nearest Zn (at first 2.30 Å away) moves about 0.75 Å outwards. At a charge of 0, its nearest P (at first 2.01 Å away) moves about 0.25 Å inwards, and its nearest Zn (at first 2.30 Å away) moves about 0.6 Å outwards.", "No run was made at a negative charge, since the search stops where PBEsol shows no level of the defect's own for more electrons, so such a state isn't ruled out.", "The study in r²SCAN has these doubts, which the hybrid hasn't tested. With the Fermi level at the conduction-band bottom, Zn on S's site and a distant vacancy of Zn together cost 2.2 eV less, so there this vacancy may turn into such a pair. A separate search, for the crystal's doping limits, found this defect lower, with a formation energy at the valence-band top of 4.08 eV at a charge of −1 and 6.99 eV at −2, though perhaps on another site. So a stable charge or a level may be missing or wrong here."]}, "run_times": {"this_property": ["Our DFT code, r²SCAN DFPT permittivity and Born charges with their ground state (26 atoms, 36 k-points, further k-points of its own for the field's response): 21 s on 16 vCPUs (AMD EPYC).", "Our DFT code, RPA@r²SCAN dielectric matrix at one q-point with its ground state (26 atoms, 1 k-point, 2,328 empty bands, 100 eV screening cutoff): 56 s on 16 vCPUs (AMD EPYC).", "Our DFT code, DD-RSH-CAM single point (26 atoms, 3×3×3 k-mesh): 1.8 min on 16 vCPUs (AMD EPYC).", "Our DFT code, DD-RSH-CAM's screened stand-in single point with band energies (26 atoms, 3×3×3 k-mesh, bands at 1 k-point): 3.4 min on 16 vCPUs (AMD EPYC).", "Our DFT code, r²SCAN single point (26 atoms, 3×3×3 k-mesh): 17 s on 4 vCPUs (AMD EPYC).", "Our DFT code, HSE06 single point with band energies (26 atoms, 3×3×3 k-mesh, bands at 1 k-point): 2.6 min on 16 vCPUs (AMD EPYC).", "Our DFT code, r²SCAN single point with band energies (26 atoms, 32 k-points, bands at 4 k-points): 17 s on 4 vCPUs (AMD EPYC).", "Our DFT code, r²SCAN DFPT Γ-point phonons, permittivity and Born charges with their ground state (26 atoms, 36 k-points, further k-points of its own for the field's response): 1.7 min on 16 vCPUs (AMD EPYC).", "pydefect, finite-size charge corrections, 9 runs: 2 to 3 s each on 4 vCPUs, summing to 20 s.", "Its runs, timed or not, include those on the perfect crystal, and the semilocal search for the defect's structures."]}}